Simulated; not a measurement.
{"formula": "EuAg5", "space_group": "P6/mmm", "property": "magnetic ordering temperature, exchange couplings and magnons", "method": {"name": "r²SCAN+U (U = 5.4 eV on Eu) linear response, with a classical Monte Carlo", "program": "The DFT code and UppASD 6.0.2"}, "notes": ["The spins are turned slightly, with all the electrons free to relax, and the energy is mapped on E = −Σ J e·e over pairs of unit vectors, so a positive J favours parallel spins.", "The Curie–Weiss temperature is much rougher than an ordering temperature, and can have the wrong sign where couplings compete.", "A coupling's neighbours are the number of such pairs that an atom of its first site has, on average.", "The remaining notes are on the crystal's structure and ground state.", "r²SCAN puts Eu's filled 4f levels too high, which narrows the gap of a compound of divalent Eu or closes it, and its volume can be 5% too small.", "r²SCAN can choose the wrong magnetic order in a metal."], "caution": "Some of these results are doubtful; see the notes after them.", "structure": {"cell": {"a": 5.635, "c": 4.629}, "sites": [["Eu", "1a", 0, 0, 0], ["Ag", "2c", "1/3", "2/3", 0], ["Ag", "3g", 0.5, 0, 0.5]], "relaxed_in": "r²SCAN", "starting_structure": "a measured one from the Crystallography Open Database"}, "values": {"curie_temperature_K": 37, "mean_field_temperature_K": 40, "curie_weiss_temperature_K": 40, "model_keeps_the_order": true, "magnon_bandwidth_meV": 3.5, "mean_spins_with_what_they_induce_μB": {"Eu": 7.31}, "chief_couplings": [{"pair": "Eu–Eu", "distance_Å": 4.63, "neighbours": 2, "J_meV": 0.53}, {"pair": "Eu–Eu", "distance_Å": 5.64, "neighbours": 6, "J_meV": 0.37}, {"pair": "Eu–Eu", "distance_Å": 7.29, "neighbours": 12, "J_meV": 0.33}, {"pair": "Eu–Eu", "distance_Å": 9.26, "neighbours": 2, "J_meV": -0.11}, {"pair": "Eu–Eu", "distance_Å": 9.76, "neighbours": 6, "J_meV": 0.16}, {"pair": "Eu–Eu", "distance_Å": 11.27, "neighbours": 6, "J_meV": 0.07}]}, "ground_state": {"method": "r²SCAN", "program": "dft", "energy_above_hull_meV_per_atom": 0, "magnetic_order": "ferromagnetic"}, "notes_on_the_results": {"notes": ["Europium's couplings are weak, so they can be sensitive to the PAW data, to the U, and to the orbitals on which that acts, which here are orthogonalised pseudo-atomic ones.", "In this calculation it is a metal.", "All of one atom's couplings add up to: Eu +10.3 meV. The model fades them out between 12 and 24 Å, and each sum is of the faded ones, though the chief couplings are given whole.", "In the model this order is stable against every small turn, so no spiral, canting or other order lies lower.", "The magnons are from linear spin-wave theory without anisotropy, and the stiffness D of ħω = Dq² is 37 meV Å², the geometric mean of three principal values that run from 24 to 45. That is an exchange stiffness A of 0.84 pJ/m. But the long waves depend too much on distant couplings for that to be given as a value. The higher magnons would be broadened by the electrons' spin flips.", "The response is on a k-mesh of 891 points, with a smearing of 0.1 eV.", "A metal's distant couplings converge slowly. In our test on 142 metals of up to 16 atoms, by the force theorem, a k-mesh 1.5 times as fine, with the couplings faded out by 36 Å, changed the mean-field temperature by a median 1%. It changed those stiffnesses and magnon speeds that we would give as values by a median 3%, and one in ten by over 14%, and it reversed the order's stability against small turns in 9 of the metals."]}, "run_times": {"this_property": ["r²SCAN+U single point (6 atoms, 150 k-points, spin-polarised, light settings): 12 s on 4 vCPUs (AMD EPYC).", "r²SCAN+U single point with exchange couplings (6 atoms, 891 k-points, spin-polarised): 19 min on 4 vCPUs (Intel Xeon).", "UppASD, classical Heisenberg Monte Carlo temperature scan with the model's ground state and spin waves (1 spin and 227 couplings per cell, supercells of some thousands of spins): 4.5 min on 2 vCPUs (AMD EPYC).", "Together these used 85 vCPU-minutes."]}}